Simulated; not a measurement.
{"formula": "K3Fe(SO4)3", "space_group": "R-3", "property": "relaxed structure and formation energy", "method": {"name": "r²SCAN+U (U = 2.5 eV on Fe)", "program": "dft", "known_error": "On oxides and halides with a U in our tests, it missed measured formation enthalpies by 0.03 eV per atom and volumes by 1% on average. Its competing phases and elements may have used any of our builds. Put on one zero, their energies agreed within 0.13 meV per atom in nine of ten, but about one magnetic run in fifty ended in another state."}, "notes": ["A learned potential took the relaxation's first steps, and DFT finished it. No distortion of lower symmetry was looked for, except any that an order of spins or orbitals brings, so the crystal may be unstable against one.", "The hull is built from a list of measured and predicted phases of these elements, in the same method. Most of those were relaxed by a learned potential and then loosely by DFT, which in a few left the potential's cell as it was.", "The energies of the metals with a U, and of O₂, F₂ and Cl₂, each have a shift that is fitted to measured formation enthalpies.", "A label such as Fe1 counts that element's sites, in the structure's order.", "The formation energy is relative to bcc K, Fe's fitted energy, orthorhombic S₈ and O₂'s fitted energy.", "Our list of phases has no other structure of this formula, so none was compared.", "In our tests on oxides, the gap in r²SCAN with a U missed measured ones by 0.5 eV on average, and was about as often too wide as too narrow.", "r²SCAN+U can choose the wrong magnetic order, or give one to a crystal that really has none."], "structure": {"cell": {"a": 14.555, "c": 9.223}, "sites": [["K", "18f", 0.0281, 0.4428, 0.3061], ["Fe", "3a", 0, 0, 0], ["Fe", "3b", 0, 0, 0.5], ["S", "18f", 0.0214, 0.1728, 0.2466], ["O", "18f", 0.0187, 0.8943, 0.6183], ["O", "18f", 0.0257, 0.8996, 0.8812], ["O", "18f", 0.024, 0.7571, 0.7528], ["O", "18f", 0.0925, 0.8635, 0.2422]], "relaxed_in": "r²SCAN+U (U = 2.5 eV on Fe)", "before_relaxation": {"source": "a guess, made by putting other elements into another crystal's structure, and relaxing or resizing it with learned potentials", "space_group": "R-3", "cell": {"a": 14.542, "c": 9.395}, "sites": [["K", "18f", 0.0275, 0.4407, 0.3074], ["Fe", "3a", 0, 0, 0], ["Fe", "3b", 0, 0, 0.5], ["S", "18f", 0.0223, 0.171, 0.2464], ["O", "18f", 0.0169, 0.895, 0.6208], ["O", "18f", 0.0229, 0.9003, 0.8806], ["O", "18f", 0.0249, 0.7605, 0.7539], ["O", "18f", 0.0921, 0.8631, 0.2427]]}}, "values": {"formation_energy_eV_per_atom": -1.919, "energy_above_hull_meV_per_atom": 0, "band_gap_eV": 2.56, "gap_is_direct": true, "least_direct_gap_eV": 2.56, "density_g_per_cm3": 2.72, "volume_Å3_per_atom": 14.84, "magnetic_order": "ferrimagnetic", "kind_of_order_is_decided_in_this_method": true, "net_moment_μB_per_formula_unit": 0.0, "dimensions_of_bonding": 3, "is_polar": false, "nearest_neighbours_Å": {"S–O": 1.45, "Fe–O": 2.01, "K–O": 2.67}, "neighbours": {"K": "9 O (6 at 2.67 to 2.87 and 3 at 3.29 to 3.55 Å) [1 more O at 3.86 Å]", "Fe1 and Fe2": "6 O at 2.01 Å [FeO₆ octahedron, angles 87 to 93°]", "S": "4 O at 1.45 to 1.51 Å", "O1": "1 S at 1.51 Å, 1 Fe at 2.01 Å (S–O–Fe 142°) and 2 K at 2.83 and 3.46 Å", "O2": "1 S at 1.50 Å, 1 Fe at 2.01 Å (S–O–Fe 139°) and 1 K at 3.29 Å", "O3": "1 S at 1.47 Å and 3 K (1 at 2.67, 1 at 2.85 and 1 at 2.87 Å)", "O4": "1 S at 1.45 Å and 2 K at 2.69 and 2.72 Å"}, "shortest_distances_of_other_pairs_Å": {"K–S": 3.3, "K–K": 3.95}, "lowest_mixture_of_other_formulas": [{"formula": "KFe(SO4)2", "space_group": "C2/m", "share_of_atoms": 0.632, "formation_energy_eV_per_atom": -1.791}, {"formula": "K2SO4", "space_group": "Pnma", "share_of_atoms": 0.368, "formation_energy_eV_per_atom": -2.132, "structure_is_from": "the Materials Project"}], "energy_above_that_mixture_meV_per_atom": -2}, "notes_on_the_results": {"notes": ["Through its 6 O, each Fe shares corners with 6 S. Through its 4 O, S shares corners with 2 Fe. That count leaves out K.", "The relaxed crystal is itself among the listed phases, one built by analogy with a form of Na₃FeS₃O₁₂.", "Its opposed Fe moments are equal, as in an antiferromagnet, and it counts as ferrimagnetic only because no symmetry relates their sites.", "Occupations of the d shells' natural orbitals, out of 1 for each spin, with U = 2.5 eV on Fe: Fe1, majority 0.99 × 5 and minority 0.22 × 2, 0.09 × 2, 0.08; Fe2, majority 0.99 × 5 and minority 0.22 × 2, 0.09 × 2, 0.08.", "The band gap is direct, at the zone-boundary point k = (0.5, 0, 0.5). Both edges of the gap belong to the spin of the positive moments. Here k is in the reciprocal axes of the conventional cell."]}, "run_times": {"relaxation_and_ground_state": ["The learned potential PET-OMat, first guess at the structure, which DFT may not use (38 atoms): 15 s on 4 vCPUs (Intel Xeon).", "r²SCAN+U single point, 11 runs (spin-polarised): from 8 s (76 atoms, 2×2×2 k-mesh, light settings) to 61 s (76 atoms, 40 k-points) on 16 vCPUs, summing to 4.7 min.", "r²SCAN+U single point (38 atoms, 3×3×3 k-mesh, light settings): 35 s on 4 vCPUs (Intel Xeon).", "r²SCAN+U relaxation (38 atoms, 3×3×3 k-mesh, spin-polarised, 7 steps): 12 s on 16 vCPUs (AMD EPYC).", "r²SCAN+U single point with band energies, 2 runs (38 atoms, 80 k-points, spin-polarised): 20 s (bands at 30 k-points) and 40 s (bands at 50 k-points) on 16 vCPUs.", "Together these used 97 vCPU-minutes."]}}